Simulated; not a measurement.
{"formula": "LaCrO3", "space_group": "R-3c", "property": "thermal expansion", "method": {"name": "the quasi-harmonic approximation to first order (Grüneisen's relation), by finite displacements in r²SCAN+U", "program": "The DFT code for the forces and stresses, with our own scripts for the phonons and their sums", "known_error": "In our test of r²SCAN on 31 insulators without moments, mostly simple and all bonded in three dimensions, the mean coefficient near 300 K was typically 9% from the measured one, and nine in ten were within 20%, while the seven whose axes were compared, all uniaxial, were typically 1 × 10⁻⁶/K off along an axis and 4 at worst, which a crystal that expands more may exceed."}, "notes": ["The phonons are frozen waves at 2 special wavevectors, in supercells of up to 40 atoms, with the crystal pulled and pushed by up to 0.8%.", "The modes and the stiffness are kept as at 0 K, so above 300 K a real crystal's coefficient usually rises further than these do.", "The full quasi-harmonic approximation, which lets the crystal soften as it swells and here, as a simplification, takes each frequency as a straight line in the strain, tends to overshoot in insulators.", "The listed modes are at the volume of 0 K, and their Grüneisen parameters are for pressure from all sides. A single mode's is less sure than a group's, above all at a low frequency.", "Left out are defects, melting and other changes of phase, and any anharmonicity beyond the modes' shift with strain.", "The spins are held in their order of 0 K at every temperature, so the change of volume as that order is lost, as in Invar, is left out too, as is their heat capacity.", "Heat's excitation of an ion's low-lying d or f levels isn't calculated, so where such levels are unequally filled the axes can be far off.", "A mean coefficient is over the directions, and at one temperature unless a range is named. The bulk moduli are Reuss's bound. Those at 0 and 300 K are the static lattice's at those temperatures' volumes, so they have only the softening that comes from swelling. The modes are grouped by frequency, and their Grüneisen parameters are weighted by heat capacity. Those, the thermal pressures and any compliances are at the volume of 0 K with zero-point motion, and the mean coefficient is the thermal pressure over three times the modulus there.", "Wavevectors q are in the reciprocal axes of the conventional cell.", "The remaining notes are on the crystal's structure and ground state.", "In our tests on oxides, the gap in r²SCAN with a U missed measured ones by 0.5 eV on average, and was about as often too wide as too narrow.", "r²SCAN+U can choose the wrong magnetic order, or give one to a crystal that really has none."], "caution": "Some of these results are doubtful; see the notes after them.", "structure": {"cell": {"a": 5.534, "c": 13.298}, "sites": [["La", "6a", 0, 0, 0.25], ["Cr", "6b", 0, 0, 0], ["O", "18e", 0.438, 0, 0.25]], "relaxed_in": "r²SCAN+U (U = 1 eV on Cr)", "starting_structure": "a calculated one from the Materials Project"}, "values": {"mean_linear_expansion_at_300_K_1e-6_per_K": 7.7, "expansion_by_axis_at_300_K_1e-6_per_K": {"a": 3.3, "b": 3.3, "c": 16.4}, "thermal_pressure_by_axis_at_300_K_MPa_per_K": {"a": 3.4, "b": 3.4, "c": 5.8}, "compliances_at_0_K_per_TPa": {"S11 + S12": 2.72, "S13": -1.03, "S33": 4.05}, "mean_linear_expansion_by_temperature_1e-6_per_K": {"100 K": 3.7, "200 K": 6.3, "300 K": 7.7, "400 K": 8.4, "500 K": 8.9, "700 K": 9.3, "1000 K": 9.5, "1300 K": null}, "mean_linear_expansion_from_300_to_1000_K_1e-6_per_K": 9.0, "fully_quasi_harmonic_expansion_at_300_K_1e-6_per_K": 8.1, "mean_gruneisen_parameter_at_300_K": 1.56, "mean_frequency_by_third_of_the_modes_cm-1": {"lowest": 135, "middle": 320, "highest": 549}, "gruneisen_parameter_by_third_of_the_modes": {"lowest": 2.0, "middle": 1.1, "highest": 1.5}, "part_of_mean_expansion_by_third_of_the_modes_1e-6_per_K": {"lowest": 4.0, "middle": 1.9, "highest": 1.8}, "thermal_pressure_at_300_K_MPa_per_K": 4.3, "zero_point_swelling_percent_of_volume": 0.68, "volume_at_300_K_Å3_per_atom": 11.89, "density_at_300_K_g_per_cm3": 6.67, "static_bulk_modulus_GPa": 192, "bulk_modulus_at_0_K_GPa": 187, "bulk_modulus_at_300_K_GPa": 184, "heat_capacity_at_constant_pressure_at_300_K_J_per_K_mol_atoms": 19.9, "specific_heat_at_300_K_J_per_g_K": 0.416, "calculated_wavevectors": [{"at": "q = (0, 1/2, 1/4)", "percent_of_zone": 75.0, "modes_as_cm-1_and_gruneisen_parameter": [[80, 3.0], [84, 2.0], [106, 1.7], [112, 0.5], [118, 2.7], [123, 2.1], [173, 1.69], [183, 2.36], [193, 1.62], [208, 1.79], [256, 1.22], [261, 1.05], [281, 1.19], [282, 0.91], [296, 1.71], [332, 0.96], [354, 0.99], [367, 1.05], [370, 0.84], [379, 0.96], [395, 0.72], [425, 0.67], [493, 0.65], [515, 0.64], [559, 2.62], [563, 2.54], [565, 2.53], [585, 2.3], [701, 1.69], [717, 1.66]]}, {"at": "q = (0, 0, 3/4)", "percent_of_zone": 25.0, "modes_as_cm-1_and_gruneisen_parameter": [[70, 1.5], [70, 1.5], [99, 3.5], [99, 3.5], [109, 1.9], [111, 3.4], [174, 0.89], [174, 0.89], [186, 1.91], [186, 1.91], [209, 1.99], [286, 1.2], [286, 1.2], [287, 0.24], [333, 1.6], [357, 1.34], [357, 1.34], [373, 0.44], [397, 0.79], [397, 0.79], [420, 0.71], [420, 0.71], [423, 0.74], [430, 0.77], [569, 2.46], [569, 2.46], [584, 2.32], [584, 2.32], [692, 1.75], [731, 1.63]]}]}, "measured": ["Measured on LaCrO3 (Pnma): bulk modulus 188 GPa (high-pressure neutron powder diffraction at room temperature).", "Measured on LaCrO3 (perovskite, Pnma): density 6.74 g/cm³.", "Measured on LaCrO3 (Pnma): heat capacity 115.3 J/(mol K) (300 K).", "Measured on LaCrO3 (Pnma): heat capacity 110.53 J/(mol K) (300 K).", "Measured: linear thermal expansion coefficient 9.2 10⁻⁶/K (rhombohedral).", "Measured: linear thermal expansion coefficient 9.5 10⁻⁶/K (rhombohedral, ceramic, above the 240-290 C phase transition).", "Measured: volume 11.79 Å³/atom (diffraction)."], "ground_state": {"method": "r²SCAN+U", "program": "dft", "energy_above_hull_meV_per_atom": 0, "magnetic_order": "antiferromagnetic"}, "notes_on_the_results": {"notes": ["As a check, a set that samples the zone more coarsely (one special wavevector, in a supercell of 20 atoms) gives a mean coefficient of 7.9 × 10⁻⁶/K and a mean Grüneisen parameter of 1.61, both at 300 K. Along an axis the two sets' coefficients differ by up to 1.7 × 10⁻⁶/K. Both sets were chosen by the learned potential PET-OMat, which gives 8.4 × 10⁻⁶/K for the mean coefficient at 300 K, on a structure that the potential relaxed and DFT didn't.", "By 1300 K its length along an axis has changed by over 1.7%, beyond which this first-order theory isn't trusted. At face value, and if the crystal stays solid, its mean coefficient is 9.6 × 10⁻⁶/K at 1300 K, which isn't counted as a result.", "In the coarser set of wavevectors, the Grüneisen parameters of the groups of modes differ by up to 0.15, and their mean frequencies by up to 2%.", "No mode at these wavevectors has a negative Grüneisen parameter.", "In DFT the crystal has no imaginary mode at the wavevectors that were calculated for these numbers, near the volume that zero-point motion gives it. It is stable throughout the zone in the learned potential PET-OMat, on a structure that the potential relaxed and DFT didn't.", "A separate calculation of its harmonic spectrum, by frozen waves, found no imaginary mode at its own wavevectors."]}, "run_times": {"this_property": ["The learned potential PET-OMat, relaxation, and quasi-harmonic phonons in supercells (10-atom unit cell): 46 s on 4 vCPUs (Intel Xeon).", "r²SCAN+U single point, 12 runs (10 atoms, 6×6×6 k-mesh, spin-polarised): 19 to 27 s each on 4 vCPUs (Intel Xeon), summing to 4.4 min.", "r²SCAN+U single point, 76 runs (spin-polarised): from 15 s (20 atoms, 75 k-points) to 2.3 min (40 atoms, 36 k-points) on 16 vCPUs, summing to 86 min.", "Together these used 23 vCPU-hours."]}}